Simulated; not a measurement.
{"formula": "SnTe", "space_group": "Fm-3m", "property": "relaxed structure and ground state", "method": {"name": "optB88-vdW", "program": "VASP 6.6.1", "in_general": "The crystal is relaxed with density functional theory in VASP, a plane-wave PAW code, using optB88-vdW, a nonlocal van der Waals functional, with spin. DFT starts from a learned potential's guess (PET-MAD or PET-OMat) where that lies near the starting structure, and from the starting structure too where the guess goes far. A few collinear magnetic orders are tried wherever a moment survives, and the relaxation keeps the starting symmetry unless such an order lowers it. All this is at 0 K, for perfectly ordered crystals, without zero-point energy, spin–orbit coupling or a Hubbard U. VASP gives the energies, forces and stresses, and our own optimiser moves the atoms and the cell, with the stress corrected for the finite cutoff.", "caveats": ["Spin–orbit coupling, which is left out, may narrow or close this gap. In our tests on 257 tellurides, pooled over methods from PBE and r²SCAN to hybrids and G₀W₀, it took 0.2 eV off the gap in the median, and up to 0.6."]}, "structure": {"cell": {"a": 6.415}, "sites": [["Sn", "4a", 0, 0, 0], ["Te", "4b", 0.5, 0.5, 0.5]], "relaxed_in": "optB88-vdW", "starting_structure": "a measured one from the Crystallography Open Database", "before_relaxation": {"space_group": "Fm-3m", "cell": {"a": 6.32}, "sites": [["Sn", "4a", 0, 0, 0], ["Te", "4b", 0.5, 0.5, 0.5]]}}, "values": {"volume_Å3_per_atom": 33.0, "density_g_per_cm3": 6.2, "formation_energy_eV_per_atom": -0.313, "band_gap_eV": 0.13, "least_direct_gap_eV": 0.13, "magnetic_order": "none"}, "measured": ["Measured at an unlisted temperature: a = 6.320 Å (Russian Journal of Inorganic Chemistry 31, 729, 1986; COD 4031692). The relaxed volume is 4.6% larger."], "notes_on_the_results": {"notes": ["Relaxed SnTe: space group Fm-3m, 2 atoms in the primitive cell, 33.00 Å³ per atom, 6.20 g/cm³", "Neighbours: Sn has 6 Te at 3.21 Å [SnTe₆ octahedron]. Te has 6 Sn at 3.21 Å.", "Formation energy: −0.313 eV per atom, from grey Sn (space group Fd-3m) and trigonal Te (space group P3_121).", "Magnetism: no moments survive from a start with parallel spins.", "Band gap (optB88-vdW): 0.13 eV, direct, at L. Spin–orbit coupling, which is left out, may narrow or close this gap. In our tests on 257 tellurides, pooled over methods from PBE and r²SCAN to hybrids and G₀W₀, it took 0.2 eV off the gap in the median, and up to 0.6."]}, "run_times": {"this_calculation": ["VASP, optB88-vdW single point, 2 runs (2 atoms): 11 s (7×7×7 k-mesh) and 16 s (4×4×4 k-mesh, spin-polarised, light settings) on 16 vCPUs (AMD EPYC).", "The learned potential PET-OMat, finite-difference Hessian to precondition DFT's relaxation (2 atoms): 11 s on 4 vCPUs (AMD EPYC).", "VASP, optB88-vdW relaxation (2 atoms, 5×5×5 k-mesh, 3 steps): 33 s on 16 vCPUs (AMD EPYC).", "VASP, optB88-vdW single point with band energies (2 atoms, 7×7×7 k-mesh, bands at 91 k-points): 42 s on 16 vCPUs (AMD EPYC).", "Together these used 28 vCPU-minutes."]}}